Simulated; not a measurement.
{"formula": "GeMoTe6", "space_group": "C2/m", "property": "Bader charges", "method": {"name": "r²SCAN+rVV10, with Bader's analysis of the density", "program": "our DFT code", "known_error": "In our tests on over 100 crystals, our DFT code's and VASP's mean charges of an element differed by 0.01 e in the median, and by about 0.3 e at most, in perchlorates, where our DFT code's match a calculation with all the electrons."}, "notes": ["Sites are numbered by element in the order of the structure's list, and are given only where an element's atoms differ by 0.05 e or more.", "A Bader charge is not an oxidation state: in a salt it's usually smaller, and in an alloy it also counts how the atoms share the space.", "Our own script averages the atoms' charges, and gives any maximum of the density on a bond between two like atoms of a non-metal or metalloid to those atoms.", "Electrons between the atoms, as in an electride, count as an atom's unless the density has a maximum there.", "The values leave out spin–orbit coupling.", "The remaining notes are on the crystal's structure and ground state.", "r²SCAN+rVV10 can give a metal moments that are too large, or that the real one lacks, and can choose the wrong order."], "caution": "The crystal's structure or ground state is in some doubt; see the notes after the results.", "values": {"mean_charges_e": {"Ge": 0.29, "Mo": 0.79, "Te": -0.18}, "charges_of_unlike_sites_e": {"Te1": -0.08, "Te2": -0.33, "Te3": -0.08, "Te4": -0.07, "Te5": -0.25, "Te6": -0.28}, "mean_basin_volumes_Å3": {"Ge": 18.1, "Mo": 15.9, "Te": 32.8}}, "structure": {"cell": {"a": 13.926, "b": 3.925, "c": 17.656, "beta": 107.09}, "sites": [["Ge", "4i", 0.2197, 0, 0.4072], ["Mo", "4i", 0.2265, 0, 0.2594], ["Te", "4i", 0.0772, 0, 0.1119], ["Te", "4i", 0.1323, 0, 0.6507], ["Te", "4i", 0.188, 0, 0.8198], ["Te", "4i", 0.3321, 0, 0.9814], ["Te", "4i", 0.3822, 0, 0.5433], ["Te", "4i", 0.4188, 0, 0.7438]], "relaxed_in": "r²SCAN+rVV10", "starting_structure": "a calculated one from the Open Quantum Materials Database"}, "ground_state": {"method": "r²SCAN+rVV10", "program": "our DFT code", "energy_above_hull_meV_per_atom": 67, "magnetic_order": "ferromagnetic", "kind_of_order_is_decided_in_this_method": false}, "notes_on_the_results": {"notes": ["The remaining notes are on the crystal's structure and ground state.", "The magnetic order is undecided, since the lowest states are too close to rank with confidence."]}, "run_times": {"this_property": ["Our DFT code, r²SCAN+rVV10 single point with Bader charges (16 atoms, 216 k-points, spin-polarised): 3.0 min on 16 vCPUs (Intel Xeon)."]}}